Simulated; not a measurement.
{"formula": "CaEr2S4", "space_group": "Pnma", "property": "elastic stiffness", "method": {"name": "r²SCAN, from the stresses under strains of about 1% with the atoms relaxed, at 0 K", "program": "our DFT code", "known_error": "In our tests of r²SCAN on semiconductors and insulators without moments, the bulk modulus was typically 6% from the measured one (167 crystals), and the shear modulus 4%, mostly too high (57)."}, "notes": ["The constants are the independent ones, in Voigt's notation, with x along a and y in the plane of a and b.", "The first three moduli are a polycrystal's, as Hill's means of Reuss's and Voigt's bounds, and they give the sound speeds and the Debye temperature. The hydrostatic bulk modulus is a single crystal's, in the limit of zero pressure. The minimum conductivity is Cahill's estimate of what vibrations alone would carry in the same solid fully disordered, at high temperature, and isn't the crystal's.", "An elastically stable crystal can still have unstable vibrations.", "With 4f held in the core, any softening from those electrons' order or their response to a strain is left out. In our tests on 19 such crystals of trivalent lanthanides, eight of them elements, the bulk modulus was typically 4% from the measured one.", "The remaining notes are on the crystal's structure and ground state.", "Er is calculated as trivalent, with its 4f electrons held in the core, so their moment and levels are left out. Its PAW file is pslibrary's, regenerated with an added f projector that was set by agreement with VASP.", "The gap in r²SCAN is typically 20 to 30% too narrow, by our tests."], "caution": "The crystal's structure or ground state is in some doubt; see the notes after the results.", "structure": {"cell": {"a": 12.871, "b": 3.861, "c": 13.034}, "sites": [["Ca", "4c", 0.1307, 0.25, 0.0828], ["Er", "4c", 0.3533, 0.25, 0.2975], ["Er", "4c", 0.3927, 0.25, 0.9168], ["S", "4c", 0.0301, 0.25, 0.8818], ["S", "4c", 0.2426, 0.25, 0.4739], ["S", "4c", 0.2825, 0.25, 0.7379], ["S", "4c", 0.4663, 0.25, 0.1177]], "relaxed_in": "r²SCAN", "starting_structure": "a calculated one from the Materials Project"}, "values": {"bulk_modulus_GPa": 69.9, "shear_modulus_GPa": 35.9, "young_modulus_GPa": 92.0, "poisson_ratio": 0.28, "elastically_stable": true, "elastic_constants_GPa": {"C11": 113, "C12": 40.8, "C13": 52.1, "C22": 150, "C23": 33.9, "C33": 114, "C44": 21.9, "C55": 37.2, "C66": 45.5}, "density_g_per_cm3": 5.16, "hydrostatic_bulk_modulus_GPa": 69.7, "bulk_modulus_bounds_GPa": [69.7, 70.1], "shear_modulus_bounds_GPa": [34.2, 37.6], "universal_anisotropy_index": 0.51, "bulk_over_shear_modulus": 1.95, "young_moduli_along_x_y_z_GPa": [85.1, 133, 88.2], "linear_compressibilities_along_x_y_z_per_TPa": [4.88, 4.14, 5.32], "longitudinal_sound_speed_km_per_s": 4.78, "transverse_sound_speed_km_per_s": 2.64, "mean_sound_speed_km_per_s": 2.94, "debye_temperature_K": 307, "minimum_lattice_thermal_conductivity_W_per_m_K": 0.69}, "measured": ["Measured: density 5.18 g/cm³ (orthorhombic)."], "ground_state": {"method": "r²SCAN", "program": "our DFT code", "energy_above_hull_meV_per_atom": 0, "magnetic_order_without_4f_moments": "none"}, "notes_on_the_results": {"notes": ["The remaining notes are on the crystal's structure and ground state.", "Learned potentials relaxed some other structures of this formula and put them higher, and DFT didn't calculate them, so one may still be lower."]}, "run_times": {"this_property": ["Our DFT code, r²SCAN relaxation in a fixed cell for the elastic constants, 7 runs (28 atoms, 32 k-points): from 22 s (4 steps) to 41 s (5 steps) on 16 vCPUs (AMD EPYC), summing to 3.8 min."]}}